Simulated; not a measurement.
{"formula": "Sc2Ni5GaB2", "space_group": "P4/mbm", "property": "optical response and colour of a metal", "method": {"name": "r²SCAN", "program": "dft", "known_error": "In our tests on 21 metals, its reflectance near 633 nm missed the measured one by 4 percentage points in the median, but by 19 to 28 in copper, TiN and AuAl₂, and in an earlier test by 38 in VN."}, "notes": ["The spectrum is that of independent particles, without local fields or spin–orbit coupling. The free electrons' damping isn't calculated, but taken as 0.1 eV. The transitions between bands are smeared by 0.1 eV, and their lifetimes, which would smooth peaks and dips, are left out.", "A reflectance is a flat surface's at normal incidence, and the colour is that of its mirror reflection in daylight. They and ε are means over polarisations. The film is free-standing and has that mean ε, and the sunlight is AM1.5G. The sphere is far smaller than the wavelength, and a value for a range is a mean over photon energy. The dip is the lowest clear local minimum from 390 to 750 nm, and its place is only rough.", "The lowest plasmon is taken as the first energy at which ε₁ rises through zero with an ε₂ under 2, or under 5 if that zero is sharp. The strongest peak of energy loss can lie far higher. Over 8 eV ε₁ often grazes zero, so the plasmon can be many eV wide, and another zero could have counted. Its energy hasn't been tested against measurement."], "structure": {"cell": {"a": 8.713, "c": 3.033}, "sites": [["Sc", "4g", 0.1785, 0.6785, 0], ["Ni", "2c", 0, 0.5, 0.5], ["Ni", "8j", 0.0673, 0.2251, 0.5], ["Ga", "2a", 0, 0, 0], ["B", "4g", 0.3825, 0.8825, 0]], "relaxed_in": "r²SCAN", "starting_structure": "a calculated one from the Alexandria database"}, "values": {"unscreened_plasma_energy_of_free_electrons_eV": 3.71, "least_unscreened_plasma_energy_over_polarisations_eV": 3.06, "polarisation_of_plasmon_and_onset": "along c", "lowest_plasmon_eV": 13.35, "interband_onset_eV": null, "reflectance_percent": {"450 nm": 41, "550 nm": 45, "633 nm": 49, "650 nm": 49}, "permittivity_at_633_nm": {"ε1": 0.97, "ε2": 14}, "dip_in_reflectance": {"wavelength_nm": 480, "reflectance_percent": 40}, "interband_ε2": {"0.5 eV": 84, "0.75 eV": 36, "1 eV": 23, "1.25 eV": 15, "1.5 eV": 16, "2 eV": 13, "3 eV": 13, "5 eV": 9.9}, "colour_CIELAB": {"L*": 73, "a*": 3, "b*": 5, "C*": 5}, "sunlight_absorbed_by_an_opaque_piece_percent": 46, "daylight_through_a_10_nm_film_percent": 34, "width_of_hyperbolic_range_eV": 0.0, "absorption_of_a_small_sphere_in_water_um2_per_um3": {"400 to 700 nm": 16, "700 to 1350 nm": 7.7}, "mean_interband_ε2_from_800_to_2500_nm": 29}, "ground_state": {"method": "r²SCAN", "program": "dft", "energy_above_hull_meV_per_atom": 53, "magnetic_order": "none"}, "notes_on_the_results": {"notes": ["The free electrons' plasma energy is 3.71 eV (3.1 across c and 4.7 along c). The plasmon is given for light polarised along c, where the crystal conducts best. That polarisation's ε₁ first rises through zero at 2.42 eV, but with an ε₂ of 10 that is too damped to count as a plasmon. The lowest zero that is sharp, or has little loss, is the plasmon at 13.35 eV.", "Up to 8 eV, the mean ε₂ of the transitions between bands has a local peak of 14 at 4.0 eV. For light polarised along c, the ε₂ of the transitions between bands is already over 1 at 0.3 eV, the lowest energy that is looked at, so no onset is given. A clear window, in which it stays under 1 just above the plasmon, is looked for only where the plasmon lies under 5 eV.", "At 633 nm, by axis, ε is 4.8 + 14i across c and −6.7 + 13i along c. Depending on the polarisation, it reflects 44% across c and 59% along c, a contrast of 16 points by the unrounded values.", "The absorption of a small sphere of it in water has no strong, clear peak between 0.5 and 5 eV, but rises to 52 μm² per μm³ by 5 eV. The sphere's plasmon needs ε₁ near −3.5 and a small ε₂.", "From 1.48 eV to 2.41 eV, ε₁ is negative for one polarisation and positive for another, and that is the widest of several such stretches. But to count as hyperbolic it has to be larger in size than ε₂ in both, and no such range is 0.05 eV wide. Within that stretch it comes nearest at 1.84 eV, where ε is 5.1 + 14i across c and −9.0 + 16i along c."]}, "run_times": {"this_property": ["r²SCAN single point with independent-particle optics (20 atoms, 252 k-points, 63-point k-mesh for the optics, 281 bands, k·p interpolation between the k-points): 1.7 min on 4 vCPUs (AMD EPYC)."]}}